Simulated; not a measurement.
{"formula": "Sr2PdPtO6", "space_group": "R-3", "property": "dielectric response", "method": {"name": "r²SCAN perturbation theory, at 0 K", "program": "dft", "known_error": "In our tests against measurements, in r²SCAN, electronic permittivities over 5, in transition metals' compounds, were typically 16% too high (12 crystals), and static ones over 40 were from 6 to 130% too high, the largest worst (8, mostly measured at room temperature)."}, "notes": ["In our tests on crystals that have gaps under 1.5 eV and no Pb or Bi, the electronic permittivity was up to 40% off.", "The indices and the reflectance, at normal incidence, hold well below the gap and above the vibrations, and the polarisability is by Clausius and Mossotti's relation. A single permittivity is a mean over directions, and the single index and the reflectance follow from the mean electronic permittivity. The principal indices are listed lowest first, and the birefringence is their spread.", "Tensors have x along a and y in the plane of a and b, and a Born tensor is that of the atom at its site's listed position, with a row for each direction of the field.", "The listed frequencies are harmonic, at Γ and transverse, with each degenerate set given once. Stability away from Γ wasn't calculated.", "The values leave out spin–orbit coupling."], "caution": "Some of these results are doubtful; see the notes after them.", "values": {"static_permittivity": 51.3, "electronic_permittivity": 19.2, "ionic_permittivity": 32.1, "refractive_index": 4.39, "principal_refractive_indices": [4.233, 4.46, 4.46], "birefringence": 0.226, "reflectance_below_the_gap": 0.395, "electronic_polarisability_Å3_per_formula_unit": 25.5, "static_permittivity_tensor": [[46.5, 0, 0], [0, 46.5, 0], [0, 0, 61.0]], "electronic_permittivity_tensor": [[19.9, 0, 0], [0, 19.9, 0], [0, 0, 17.9]], "born_charges_e": [{"site": "Sr", "mean": 2.53, "tensor": [[2.55, 0.1, 0], [-0.1, 2.55, 0], [0, 0, 2.48]]}, {"site": "Pd", "mean": 4.56, "tensor": [[4.64, -2.03, 0], [2.03, 4.64, 0], [0, 0, 4.41]]}, {"site": "Pt", "mean": 2.68, "tensor": [[2.62, 6.35, 0], [-6.35, 2.62, 0], [0, 0, 2.81]]}, {"site": "O", "mean": -2.05, "tensor": [[-2.33, -2.21, 1.29], [-0.71, -1.79, 0.41], [0.8, 1.38, -2.03]]}], "infrared_active_frequencies_cm-1": [72, 87, 130, 165, 238, 245, 470, 479, 536, 554], "permittivity_that_each_adds": [12.6, 12.7, 0.58, 0.39, 2.09, 0.1, 0.5, 0.12, 0.93, 2.01], "other_optical_frequencies_cm-1": [74, 130, 177, 230, 351, 440, 599, 608], "highest_polar_longitudinal_frequency_cm-1": 599}, "structure": {"cell": {"a": 5.715, "c": 13.176}, "sites": [["Sr", "6c", 0, 0, 0.2501], ["Pd", "3a", 0, 0, 0], ["Pt", "3b", 0, 0, 0.5], ["O", "18f", 0.0026, 0.4229, 0.2498]], "relaxed_in": "r²SCAN", "starting_structure": "a calculated one from the Alexandria database"}, "ground_state": {"method": "r²SCAN", "program": "dft", "energy_above_hull_meV_per_atom": 55, "magnetic_order": "none"}, "notes_on_the_results": {"notes": ["In r²SCAN, a Born tensor on Pt differs from its transpose by over 8 e, as in very few of our runs. So the electrons may be near an instability, and these values far off.", "The least direct gap is only 0.46 eV in r²SCAN, whose gaps are usually too narrow, so the electronic permittivity and the figures that grow with it may be too large. In our tests r²SCAN's ε∞ was 7% above measurement in GaAs, but 29% in Cu₂O, whose band edge has d states.", "Of the 32.1 that the ions add to the mean permittivity, 12.7 comes from the vibration at 87 cm⁻¹ (kinetic energy 93% O) and 12.6 from that at 72 cm⁻¹ (88% O). The polar vibrations' mean frequency, weighted by what each adds and taken over inverse squares, is 87 cm⁻¹.", "The lowest optical vibration's kinetic energy is 88% O, and the highest one's 100% O.", "The structure's symmetry forbids piezoelectricity.", "The remaining notes are on the crystal's structure and ground state.", "The crystal's relaxation began in space group R3 with 10 atoms in the primitive cell, and ended within 0.03 Å of the higher symmetry of space group R-3.", "In r²SCAN, a gap as narrow as this crystal's is often half the real one, or less."]}, "run_times": {"this_property": ["r²SCAN DFPT Γ-point phonons, permittivity and Born charges with their ground state (10 atoms, 7×7×7 k-mesh, further k-points of its own for the field's response): 2.8 min on 16 vCPUs (Intel Xeon).", "r²SCAN DFPT Γ-point phonons with their ground state (10 atoms, 11×11×11 k-mesh): 3.6 min on 16 vCPUs (Intel Xeon).", "Together these used 1.7 vCPU-hours."]}}